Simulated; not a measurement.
{"formula": "Na3NbF8", "space_group": "C2/c", "property": "spin–orbit splittings at the band edges", "method": {"name": "r²SCAN with spin–orbit coupling", "program": "dft", "known_error": "In our tests on 11 semiconductors with no atom heavier than tellurium, r²SCAN's split-off energies were typically 5% under the measured ones (in Carrier and Wei, arXiv:cond-mat/0403409), while its gaps are usually too narrow, and its spin splittings have had only one test against measurement (Sakano et al., arXiv:1205.3005)."}, "notes": ["The bands, and so the gap, were made self-consistent with spin–orbit coupling, with no atom moved.", "The crystal has an inversion, which with time reversal keeps every level twofold, so no band's spins are split.", "Coordinates of k are in the reciprocal axes of the conventional cell.", "The remaining notes are on the crystal's structure and ground state.", "The gap of a halide in r²SCAN is typically 25 to 35% too narrow, by our tests."], "structure": {"cell": {"a": 11.506, "b": 5.34, "c": 11.068, "beta": 120.8}, "sites": [["Na", "4c", 0.25, 0.25, 0], ["Na", "8f", 0.1354, 0.2425, 0.6008], ["Nb", "4e", 0, 0.3165, 0.25], ["F", "8f", 0.0573, 0.4605, 0.9173], ["F", "8f", 0.0619, 0.1287, 0.1384], ["F", "8f", 0.1564, 0.1105, 0.3912], ["F", "8f", 0.1683, 0.4871, 0.7861]], "relaxed_in": "r²SCAN", "starting_structure": "a guess, made by putting other elements into another crystal's structure, and relaxing or resizing it with learned potentials"}, "values": {"r²SCAN_gap_without_the_coupling_eV": 4.71, "r²SCAN_gap_with_the_coupling_eV": 4.71, "valence_top_at": "Γ", "conduction_bottom_at": "zone-boundary point k = (1, 0, 0)", "valence_spin_splitting_meV": 0, "valence_spin_splitting_coefficient_α_eV_Å": 0, "conduction_spin_splitting_meV": 0, "conduction_spin_splitting_coefficient_α_eV_Å": 0}, "ground_state": {"method": "r²SCAN", "program": "dft", "energy_above_hull_meV_per_atom": 0, "magnetic_order": "none"}, "notes_on_the_results": {"notes": ["Without the coupling, neither edge is a threefold level that lies clear of the other bands, so no split-off energy is given."]}, "run_times": {"this_property": ["r²SCAN+SOC single point with band energies (24 atoms, 50 k-points, with a search for the band edges over many further k-points): 16 s on 16 vCPUs (Intel Xeon)."]}}